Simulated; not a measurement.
{"formula": "RbTlSe", "space_group": "P3m1", "property": "electric field gradients and quadrupole couplings", "method": {"name": "r²SCAN+rVV10", "program": "dft", "known_error": "In our tests on 74 crystals, 83 quadrupole couplings of various elements lay typically 10% from the measured ones, and within 25% four times in five, though small ones can be far off."}, "notes": ["The gradients are for atoms at rest. Vzz is the tensor's principal value of largest size. A coupling is the size of eQVzz/h, for the isotope's tabulated quadrupole moment Q (Stone, IAEA, INDC(NDS)-0833, 2021).", "Spin–orbit coupling is left out, which can move the gradients at and beside Tl. In our tests it moved some heavy elements' by next to nothing, and Bi's in Bi₂Se₃ by over half.", "We haven't compared a gradient at Tl with measurement, so the known error doesn't cover it.", "The remaining notes are on the crystal's structure and ground state.", "The gap in r²SCAN+rVV10 is typically 20 to 30% too narrow, by our tests.", "With spin–orbit coupling a gap in r²SCAN+rVV10 is usually too narrow, so it needn't be nearer the real one than the gap without."], "caution": "The crystal's structure or ground state is in some doubt; see the notes after the results.", "structure": {"cell": {"a": 4.494, "c": 6.201}, "sites": [["Rb", "1a", 0, 0, 0], ["Tl", "1b", "1/3", "2/3", 0.4363], ["Se", "1c", "2/3", "1/3", 0.6678]], "relaxed_in": "r²SCAN+rVV10", "starting_structure": "a calculated one, made by putting other elements into a structure from the Materials Project or the Crystallography Open Database and relaxing it with the learned potential PET-OMat"}, "values": {"sites": {"Rb": {"Vzz_1e21_V_per_m2": -0.79, "asymmetry": 0.0, "Vzz_axis": "along c", "isotope": "87Rb", "quadrupole_coupling_size_MHz": 2.55, "highest_NQR_line_MHz": 1.27}, "Tl": {"Vzz_1e21_V_per_m2": -9.48, "asymmetry": 0.0}, "Se": {"Vzz_1e21_V_per_m2": -4.82, "asymmetry": 0.0}}}, "ground_state": {"method": "r²SCAN+rVV10", "program": "dft", "energy_above_hull_meV_per_atom": 42, "magnetic_order": "none"}, "notes_on_the_results": {"notes": ["The remaining notes are on the crystal's structure and ground state.", "The crystal's strongest bonds, judged by their lengths, formed layers before its relaxation, and now form a three-dimensional network.", "The crystal lies 42 meV per atom above another structure of this formula, one built by analogy in space group Pnma."]}, "run_times": {"this_property": ["r²SCAN+rVV10 single point with electric field gradients (3 atoms, 450 k-points): 8 s on 4 vCPUs (AMD EPYC)."]}}